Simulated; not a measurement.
{"formula": "K3AgMg2F9", "space_group": "C2/m", "property": "refractive index and optical absorption", "method": {"name": "r²SCAN by independent particles, moved to HSE06's gap, without excitons, local fields, phonons or spin–orbit coupling", "program": "dft", "known_error": "We have no test on magnets, and in our tests on 54 other crystals with direct gaps over 1.2 eV, it missed the refractive index measured below the gap by 3% on average."}, "notes": ["The onsets share the error of HSE06's gap. We have no test on such magnets, and in our tests on 44 magnetic insulators of 3d metals HSE06 missed the measured gap by 0.7 eV on average.", "The remaining notes are on the crystal's structure and ground state.", "r²SCAN can choose the wrong magnetic order, or give one to a crystal that really has none."], "caution": "Some of these results are doubtful; see the notes after them.", "structure": {"cell": {"a": 9.961, "b": 5.812, "c": 7.15, "beta": 92.03}, "sites": [["K", "2a", 0, 0, 0], ["K", "4i", 0.3366, 0, 0.3361], ["Ag", "2c", 0, 0, 0.5], ["Mg", "4i", 0.3307, 0, 0.8477], ["F", "2b", 0, 0.5, 0], ["F", "4e", 0.25, 0.25, 0], ["F", "4i", 0.1593, 0, 0.6902], ["F", "8j", 0.1001, 0.2652, 0.3207]], "relaxed_in": "r²SCAN", "starting_structure": "a calculated one from the Alexandria database"}, "values": {"refractive_index_at_long_wavelengths": 1.48, "electronic_permittivity": 2.19, "refractive_index_at_589_nm": 1.5, "refractive_index_at_589_nm_by_polarisation": {"along b": 1.48, "at 29° from c": 1.48, "at 31° from a": 1.54}, "birefringence_at_long_wavelengths": 0.055, "birefringence_at_589_nm": 0.066, "abbe_number": null, "onset_of_direct_absorption_at_1_per_μm_eV": 2.96, "onset_above_band_gap_eV": 0.39, "onset_of_direct_absorption_at_10_per_μm_eV": 3.32, "direct_absorption_at_589_nm_per_μm": 0, "efficiency_of_an_ideal_solar_cell_0.5_μm_thick_by_direct_absorption_percent": 3.0}, "ground_state": {"method": "r²SCAN", "program": "dft", "energy_above_hull_meV_per_atom": 31, "magnetic_order": "antiferromagnetic"}, "notes_on_the_results": {"notes": ["Every transition is moved up by 1.82 eV, which makes the least direct gap 2.56 eV, as in HSE06. That is also its band gap.", "The transition across r²SCAN's least direct gap is forbidden or nearly so: its Kane energy 2|p|²/m is under 0.01 eV. No transition at that point up to 3.0 eV higher has a mean Kane energy of 1 eV.", "Direct absorption that is under 1 per μm, but can still matter in a thick piece, begins at the least direct gap of 2.56 eV.", "Some polarisation reaches 1 per μm at 2.93 eV, and at 3.31 eV all of them do, a spread of 0.38 eV. The first polarisation lies along b and the last along c, 90° apart. In between, the strongest absorption falls back to 1.5 per μm, at 3.02 eV.", "Up to 10 eV, the mean ε₂, smoothed by 0.1 eV, has peaks of 0.41 at 3.3 eV, 0.73 at 4.9 eV, 0.70 at 5.9 eV and 0.70 at 6.5 eV.", "The mean index rises by 0.0229 from 656 to 486 nm, for an Abbe number of 21.8, which doesn't count, since the crystal absorbs at or near those wavelengths.", "Sunlight (AM1.5G) offers 5.5 mA/cm² above the band gap of 2.56 eV, of which a film 500 nm thick on a mirror, with no reflection at its front, absorbs 1.5. With only the radiative loss of a perfect absorber with that gap, a film's efficiency would be 3.0%. That is as uncertain as the absorption near the edge.", "The shift exceeds the gap that it corrects, so the strength of the absorption near the edge is uncertain. Where that absorption is strong, the index is uncertain too, even at long wavelengths. In a magnet one shift for all transitions is crude, and those within an ion's own shell, which colour many such crystals, are missing.", "The remaining notes are on the crystal's structure and ground state.", "The crystal's relaxation began in space group P-3m1 with 15 atoms in the primitive cell, and didn't keep that symmetry.", "Without a U, the gap in r²SCAN of a compound with moments on an open d shell can be several times too narrow."]}, "run_times": {"this_property": ["HSE06 single point with band energies (30 atoms, 18 k-points, bands at 6 k-points, spin-polarised): 30 s on 16 vCPUs (AMD EPYC).", "r²SCAN single point with independent-particle optics (30 atoms, 90 k-points, 45-point k-mesh for the optics, 218 bands, k·p interpolation between the k-points, spin-polarised): 33 s on 16 vCPUs (AMD EPYC).", "r²SCAN single point with independent-particle optics (30 atoms, 90 k-points, 1 k-point for the optics, 39 empty bands, spin-polarised): 27 s on 16 vCPUs (AMD EPYC).", "Together these used 24 vCPU-minutes."]}}